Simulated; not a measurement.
{"formula": "ZnPdF6", "space_group": "R-3", "property": "point defect", "of": {"defect": "interstitial H"}, "method": {"name": "DD-RSH-CAM supercell at one k-point, with the atoms held where r²SCAN left them after a search in PBEsol, and corrected for its size", "program": "VASP 6.6.1, with our DFT code for the band gap and the permittivities, and pydefect 0.10.1 for the correction"}, "notes": ["Charges from +1 to −1 were calculated, in a supercell of 64 atoms whose images lie 9.9 Å apart. There, at one mean-value k-point, away from Γ, VASP relaxed 13 defect structures with PBEsol, and then, with r²SCAN, the best at each charge that the defect held. A relaxation stops, often at its first step in the second functional, once it is predicted to gain under 4 meV more in the first or 8 meV in the second, and that gain is counted. One that runs out of steps may have up to 50 meV left. The size correction (after Kumagai and Oba) uses a static permittivity of 6.0 to 7.0 by axis.", "VASP then ran DD-RSH-CAM on three of the defect's structures and on the perfect cell, with the atoms held. Those are the states that were stable in r²SCAN or might become so, and the hybrid hasn't tested any other charge. The valence-band top is the perfect cell's highest level, moved by r²SCAN's step from its k-point to the true top, and the gap of 6.7 eV is DD-RSH-CAM's by our DFT code. DD-RSH-CAM's share of exact exchange falls from 100% at short range to 28% at long range, which is the inverse of the crystal's electronic permittivity, and is half way between at 0.4 Å. Where a band edge is made of d levels whose shell isn't full, DD-RSH-CAM's gap can be far too wide: by 1 to 3 eV in the monoxides from MnO to NiO (Liu et al., 2020, J. Phys.: Condens. Matter 32, 015502). In our tests it is 0.7 eV too wide in TiO₂, whose shell is empty, and in LiCoO₂, whose cobalt has no moment, it is 6.5 eV where HSE06 gives 4.2.", "Each charge's spin was chosen at a k-point that splits degenerate levels, and in PBEsol unless another came close there, so a higher one may be the true one. Only its likeliest places were calculated, so a lower one may have been missed. Only the nearest neighbours are listed, so longer bonds may be left out.", "The remaining notes are on the crystal's structure and ground state.", "In our tests on compounds of Rh, Ir, Pd, Pt or Au with oxygen or a halogen, the gap in r²SCAN was typically 30 to 50% narrower than HSE06's, which may itself be too wide."], "caution": "Some of these results are doubtful; see the notes after them.", "values": {"host_band_gap_eV": 6.72, "stable_charges": [1, -1], "transition_levels": [{"charges": "+1/-1", "above_valence_band_eV": 4.32, "below_conduction_band_eV": 2.4}]}, "structure": {"cell": {"a": 4.954, "c": 13.646}, "sites": [["Zn", "3a", 0, 0, 0], ["Pd", "3b", 0, 0, 0.5], ["F", "18f", 0.0102, 0.3594, 0.2485]], "relaxed_in": "r²SCAN", "starting_structure": "a measured one from the Crystallography Open Database"}, "ground_state": {"method": "r²SCAN", "program": "our DFT code", "energy_above_hull_meV_per_atom": 0, "magnetic_order": "none"}, "notes_on_the_results": {"notes": ["As the Fermi level rises through the gap, the defect's charge goes from +1 to −1. (+1/−1) lies 4.32 eV above the valence-band top and 2.40 eV below the conduction-band bottom. It takes more than one electron at once (negative U), and there the charge 0 lies 0.26 eV higher.", "Counting from the valence-band top, the study from r²SCAN's energies, in HSE06's gap of 3.9 eV, has (+1/0) at 2.62 eV; (0/−1) at 3.13 eV. That puts (+1/0) 1.24 eV and (0/−1) 0.74 eV below HSE06's conduction-band bottom.", "At a charge of +1, it has 2 F at 1.12 to 1.19 Å. At a charge of −1, with two unpaired electrons and 77% of the atoms' spin on two Pd, it has 2 F at 1.13 to 1.16 Å.", "At a charge of 0, DD-RSH-CAM leaves a force of 3.0 eV/Å, net of any in the perfect cell, on an atom of a localised state that misses being stable by 0.26 eV, so that state might gain up to some tenths of an eV by relaxing."], "on_the_method": {"known_error": "This sort of defect wasn't checked systematically, but donors' levels deeper than 0.1 eV were 0.4 eV from measured ones on average, and anion vacancies' 0.2 eV."}}, "run_times": {"this_property": ["Our DFT code, r²SCAN DFPT permittivity and Born charges with their ground state (8 atoms, 196 k-points, further k-points of its own for the field's response): 8 s on 16 vCPUs (AMD EPYC).", "Our DFT code, RPA@r²SCAN dielectric matrix at one q-point with its ground state (8 atoms, 9 k-points, 868 empty bands, 150 eV screening cutoff): 11 s on 4 vCPUs (AMD EPYC).", "Our DFT code, DD-RSH-CAM single point (8 atoms, 100 k-points): 21 s on 16 vCPUs (AMD EPYC).", "Our DFT code, DD-RSH-CAM's screened stand-in single point with band energies (8 atoms, 100 k-points, bands at 1 k-point): 26 s on 16 vCPUs (AMD EPYC).", "Our DFT code, r²SCAN single point (8 atoms, 100 k-points): 5 s on 4 vCPUs (AMD EPYC).", "Our DFT code, HSE06 single point with band energies (8 atoms, 100 k-points, bands at 1 k-point): 22 s on 16 vCPUs (AMD EPYC).", "Our DFT code, r²SCAN single point with band energies (8 atoms, 6×6×6 k-mesh, bands at 4 k-points): 6 s on 4 vCPUs (AMD EPYC).", "Our DFT code, r²SCAN DFPT Γ-point phonons, permittivity and Born charges with their ground state (8 atoms, 196 k-points, further k-points of its own for the field's response): 17 s on 16 vCPUs (AMD EPYC).", "pydefect, finite-size charge corrections, 15 runs: 2 to 3 s each on 4 vCPUs, summing to 38 s.", "Its runs, timed or not, include those on the perfect crystal, and the semilocal search for the defect's structures."]}}